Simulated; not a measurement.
{"formula": "CaLa2IrO6", "space_group": "P2_1/c", "property": "effective masses", "method": {"name": "r²SCAN without spin–orbit coupling or phonons, as the bare bands' conductivity masses, averaged over each edge's carriers at 300 K", "program": "The DFT code and BoltzTraP2 26.3.1", "known_error": "We have no test on magnets or on bands as narrow as its electrons' and holes', whose masses depend strongly on the functional, and whose real carriers often hop as small polarons."}, "notes": ["A carrier's mass is the harmonic mean over directions.", "The distance to the next band is the least at one k-point, among the states within 0.1 eV of the edge.", "A density-of-states mass is that of one band with both spins which would hold as many carriers.", "Spin–orbit coupling on its heavy atoms can change the masses markedly.", "The moments are held in their order, which a real crystal may have lost at 300 K. Another order, even of nearly the same energy, can halve or double a heavy mass.", "Coordinates of k are in the reciprocal axes of the conventional cell.", "The remaining notes are on the crystal's structure and ground state.", "The ground state's two gaps alone don't show whether spin–orbit coupling has inverted the bands.", "With spin–orbit coupling a gap in r²SCAN is usually too narrow, unless the bands are inverted, so it needn't be nearer the real one than the gap without.", "The magnetic orders were compared without spin–orbit coupling, which is strong on Ir, and can change which is lowest.", "r²SCAN can choose the wrong magnetic order, or give one to a crystal that really has none."], "caution": "Some of these results are doubtful; see the notes after them.", "values": {"electron_mass_mₑ": 7.4, "electron_masses_by_direction_mₑ": {"at 22° from the normal to the bc plane": 4.8, "along b": 6.6, "at 3° from [10−1]": 20}, "electron_density_of_states_mass_mₑ": 6.6, "effective_density_of_conduction_states_at_300_K_per_cm3": 4.2e+20, "conduction_bottom_at": "near k = (0.5, 0.4, 0.01)", "distance_to_the_next_conduction_band_of_its_spin_eV": 0.0, "distance_to_the_conduction_bottom_of_the_other_spin_eV": 2.46, "hole_mass_mₑ": 4.8, "hole_masses_by_direction_mₑ": {"along b": 2.9, "at 8° from [10−1]": 5.3, "at 27° from [101]": 13}, "hole_density_of_states_mass_mₑ": 7.2, "effective_density_of_valence_states_at_300_K_per_cm3": 4.8e+20, "valence_top_at": "near k = (0.42, 0.4, −0.32)", "distance_to_the_next_valence_band_of_its_spin_eV": 0.0, "distance_to_the_valence_top_of_the_other_spin_eV": 0.17}, "structure": {"cell": {"a": 5.69, "b": 5.953, "c": 9.878, "beta": 124.78}, "sites": [["Ca", "2a", 0, 0, 0], ["La", "4e", 0.2688, 0.0598, 0.7485], ["Ir", "2d", 0.5, 0, 0.5], ["O", "4e", 0.1587, 0.0372, 0.2676], ["O", "4e", 0.2635, 0.6894, 0.0561], ["O", "4e", 0.3819, 0.2181, 0.0591]], "relaxed_in": "r²SCAN", "starting_structure": "a calculated one from the Alexandria database"}, "ground_state": {"method": "r²SCAN", "program": "dft", "energy_above_hull_meV_per_atom": 15, "magnetic_order": "ferromagnetic", "kind_of_order_is_decided_in_this_method": false}, "notes_on_the_results": {"notes": ["HSE06 puts the valence top at zone-boundary point k = (0.5, 0.5, −0.5), so the holes' masses may differ from these.", "The gap of these bands, 0.28 eV, is well under HSE06's, 1.54, but HSE06 can overstate the gaps of such compounds, so either may be the nearer.", "The real crystal may be a metal, without these band edges.", "The remaining notes are on the crystal's structure and ground state.", "The magnetic order is undecided, since the lowest states are too close to rank with confidence.", "The gap depends on the order: in r²SCAN and on the same k-points, another state, with opposed spins and no net moment, has a gap that is 0.06 eV wider.", "Without a U, the gap in r²SCAN of a compound with moments on an open d shell can be several times too narrow."]}, "run_times": {"this_property": ["r²SCAN single point with band energies, 7 runs (20 atoms, 192 k-points, spin-polarised): from 37 s (bands at 32 k-points) to 2.0 min (bands at 320 k-points) on 16 vCPUs (AMD EPYC), summing to 9.9 min.", "BoltzTraP2, band interpolation and Boltzmann transport (20 atoms, 10 bands, 607 irreducible k-points): 27 s on 4 vCPUs (Intel Xeon).", "Together these used 2.7 vCPU-hours."]}}